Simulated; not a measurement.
{"formula": "MnPt3", "space_group": "Pm-3m", "property": "pair of antisites", "of": {"defect": "Mn and Pt on each other's sites", "charge": 0}, "method": {"name": "r²SCAN supercell, relaxed in a fixed cell", "program": "dft", "known_error": "It wasn't checked against measurement; in seven tests a larger cell changed it by up to 0.34 eV, and may change it by more where the two atoms aren't neighbours or leave their sites."}, "notes": ["Two nearby atoms of unlike elements, from among Mn and Pt, were exchanged in a ferromagnetic supercell of 48 atoms that repeats every 9.6 Å, and all atoms were relaxed in the fixed cell.", "The values leave out spin–orbit coupling.", "The remaining notes are on the crystal's structure and ground state.", "r²SCAN can give a metal moments that are too large, or that the real one lacks, and can choose the wrong order."], "caution": "The crystal's structure or ground state is in some doubt; see the notes after the results.", "structure": {"cell": {"a": 3.909}, "sites": [["Mn", "1a", 0, 0, 0], ["Pt", "3c", 0, 0.5, 0.5]], "relaxed_in": "r²SCAN", "starting_structure": "a measured one from the Crystallography Open Database"}, "values": {"energy_to_exchange_two_nearby_atoms_eV": 1.21}, "ground_state": {"method": "r²SCAN", "program": "dft", "energy_above_hull_meV_per_atom": 0, "magnetic_order": "ferromagnetic"}, "notes_on_the_results": {"notes": ["The pair is Mn–Pt (2.76 Å), whose exchange takes 1.21 eV.", "The mean distance to the atoms that were nearest to each site goes from 2.76 to 2.77 Å with Pt on Mn's site (11 Pt and 1 Mn) and from 2.76 to 2.75 Å with Mn on Pt's site (9 Pt and 3 Mn).", "The exchanged atoms' moments: Mn −4.0 μB, against +4.1 on its own site. Each is counted in a sphere whose size follows the atom's shortest bond, so part of a change can come from that. It changes the crystal's net moment by −8.40 μB.", "A learned potential (PET-OMat) gave DFT its first guess, and found no other low minimum by pushing the atoms around this pair, leaving aside any in which it goes back.", "The remaining notes are on the crystal's structure and ground state.", "Learned potentials relaxed some other structures of this formula and put them higher, and DFT didn't calculate them, so one may still be lower."]}, "run_times": {"this_property": ["The learned potential PET-OMat, relaxations of a supercell with an antisite pair (48 atoms, 1 defect position): 17 s on 16 vCPUs (AMD EPYC).", "r²SCAN relaxation in a fixed cell, 3 runs (48 atoms, 3×3×3 k-mesh, spin-polarised, 4 steps): 2.6 min each on 16 vCPUs (AMD EPYC), summing to 7.8 min.", "r²SCAN single point, 3 runs (48 atoms, 3×3×3 k-mesh, spin-polarised): 1.8 to 2.2 min each on 16 vCPUs (AMD EPYC), summing to 5.9 min.", "r²SCAN single point, 2 runs (4 atoms, spin-polarised): 9 s (324 k-points) and 39 s (2,592 k-points) on 4 vCPUs (AMD EPYC).", "r²SCAN single point (48 atoms, 6×6×6 k-mesh, spin-polarised): 6.8 min on 32 vCPUs (AMD EPYC).", "Together these used 7.4 vCPU-hours.", "Its runs, timed or not, include those on the perfect crystal."]}}